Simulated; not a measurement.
{"formula": "Ca2CrZrO6", "space_group": "P2_1/c", "property": "magnetic ordering temperature, exchange couplings and magnons", "method": {"name": "r²SCAN+U (U = 1 eV on Cr) fit to collinear orders' energies, with a classical Monte Carlo", "program": "The DFT code and UppASD 6.0.2", "known_error": "On oxides and fluorides with a U it was mostly too low, and came within a quarter of the measured ordering temperature for 7 of 9 in our first test but only 1 of 11 in a second, where it gave 0.1 to 2 times the measured one, and it was far too high for a ferromagnetic iodide."}, "notes": ["The couplings are from the energies of collinear orders, with the relaxed crystal held. 18 runs were made, in cells of up to 40 atoms. The k-meshes have 45 to 90 points.", "The Curie–Weiss temperature is much rougher than an ordering temperature, and can have the wrong sign where couplings compete.", "A coupling's neighbours are the number of such pairs that an atom of its first site has, on average.", "With the same couplings, quantum spins S would have mean-field and Curie–Weiss temperatures (S + 1)/S times as large as these classical ones.", "With a U the couplings and magnons may still be too strong. Classical spins order too low, which can hide that in the temperature.", "The remaining notes are on the crystal's structure and ground state.", "r²SCAN+U can choose the wrong magnetic order, or give one to a crystal that really has none."], "structure": {"cell": {"a": 5.437, "b": 5.587, "c": 9.401, "beta": 124.96}, "sites": [["Ca", "4e", 0.2365, 0.0479, 0.7489], ["Cr", "2a", 0, 0, 0], ["Zr", "2d", 0.5, 0, 0.5], ["O", "4e", 0.1503, 0.2136, 0.451], ["O", "4e", 0.2357, 0.6966, 0.4553], ["O", "4e", 0.3252, 0.0259, 0.2371]], "relaxed_in": "r²SCAN+U (U = 1 eV on Cr)", "starting_structure": "a calculated one from the Alexandria database"}, "values": {"curie_temperature_K": 33, "mean_field_temperature_K": 48, "curie_weiss_temperature_K": 48, "model_keeps_the_order": true, "magnon_bandwidth_meV": 33, "spin_wave_stiffness_meV_Å2": 45, "exchange_stiffness_pJ_per_m": 0.31, "mean_spins_with_what_they_induce_μB": {"Cr": 2.0}, "chief_couplings": [{"pair": "Cr–Cr", "distance_Å": 5.44, "neighbours": 2, "J_meV": -0.34}, {"pair": "Cr–Cr", "distance_Å": 5.47, "neighbours": 4, "J_meV": 2.27}, {"pair": "Cr–Cr", "distance_Å": 5.49, "neighbours": 4, "J_meV": 1.9}, {"pair": "Cr–Cr", "distance_Å": 5.59, "neighbours": 2, "J_meV": -1.03}, {"pair": "Cr–Cr", "distance_Å": 7.7, "neighbours": 2, "J_meV": -0.4}, {"pair": "Cr–Cr", "distance_Å": 7.8, "neighbours": 2, "J_meV": -0.35}]}, "ground_state": {"method": "r²SCAN+U", "program": "dft", "energy_above_hull_meV_per_atom": 43, "magnetic_order": "ferromagnetic"}, "notes_on_the_results": {"notes": ["They are fitted to E = −Σ J e·e over pairs of unit vectors, so a positive J favours parallel spins. There are 7 couplings, out to 9.4 Å, which take in those of longer bonds. Of the couplings, 1 is too small to tell from none, and taken as none. The fit has no separate term for one bond within that reach. The fit misses the energies by 0.12 meV per spin, where those energies span 17 meV per spin.", "All of one atom's couplings add up to: Cr +12.5 meV.", "In the model this order is stable against every small turn, so no spiral, canting or other order lies lower.", "The magnons are from linear spin-wave theory without anisotropy. Their stiffness is the geometric mean of three principal values that run from 22 to 100 meV Å².", "The remaining notes are on the crystal's structure and ground state.", "In our tests on oxides of tetravalent or pentavalent Cr, so narrow a gap in r²SCAN with a U was typically a quarter of HSE06's. So it may be several times too narrow, though the only one that we could set against measurement was too wide."]}, "run_times": {"this_property": ["r²SCAN+U single point, 18 runs (spin-polarised): from 16 s (20 atoms, 90 k-points) to 69 s (40 atoms, 54 k-points) on 16 vCPUs (AMD EPYC), summing to 13 min.", "UppASD, classical Heisenberg Monte Carlo temperature scan with the model's ground state and spin waves (2 spins and 16 couplings per cell, supercells of some thousands of spins): 14 s on 16 vCPUs (Intel Xeon).", "Together these used 3.4 vCPU-hours."]}}